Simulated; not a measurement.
{"material": "amorphous SiO₂/largely crystalline HfO₂ with an oxide layer of 75% Sc and 25% La", "family": "dipole layers between amorphous silica and largely crystalline hafnia", "design": {"dopant": "La", "codopant": "Sc", "share": 75}, "added_cations_1e14_per_cm2": {"La": 1.81, "Sc": 5.44}, "method": "Learned potentials made this structure. NEP89 quenched the two films, and PET-MAD relaxed them, and then, with every mass set to 25 u, melted the middle of the stack at 5000 K, held it at 3200 K for 4.5 ps, cooled it to 1400 K in 9 ps and then to 100 K, and relaxed it. r²SCAN at 500 eV (PAW, Γ point, dipole correction) then relaxed it for up to 12 steps, towards 0.12 eV/Å. Atoms tagged 0 stayed where the potentials put them, and those tagged 2 moved as one body. The undoped stacks' and crystalline oxides' values were calculated beforehand in the DFT code, with the same PAW files. A threshold shift is the vacuum step of a blank, which is the same stack with a layer of HfO₂, less this stack's.", "check_against_measurements": "This method missed its check: for six elements, differences between mean shifts were 0.32 V off, where 0.25 was allowed and predicting no change gives 0.44. That supports a large change's direction, and not its size. The other quantities are unchecked. Measured with Sc alone, in other stacks: −0.05 V for a whole film of its oxide, with fixed charge taken out (Adachi et al., ECS Transactions 11(4), 157, 2007).", "limits": "There is no silicon channel, gate metal or fixed charge, and the layer was put at the interface by hand. The potentials have no explicit long-range electrostatics. PET-MAD's energies favour large dipoles more than r²SCAN's do, so it probably exaggerates differences between layers. The slab's free faces can set its gap. The melt's height is fixed by an assumed volume for each oxide, which the added thickness mostly repeats.", "note": "This is one small glass. Its step scatters from glass to glass by 0.6 to 1.2 V, depending on the layer, so only the mean of many is a prediction. A state's shares are as the DFT code divides it among the atoms, and another division would give other shares.", "zero_of_the_shifts": "The blank only adds HfO₂ to HfO₂, which should shift nothing, yet its vacuum step lies 0.26 ± 0.05 V from that of the stack with no layer, for an unknown cause. So the zero of these shifts is unsure by about that much, and those from the blank were mostly more negative than the measured ones.", "threshold_shift_of_all_cells_V": {"mean": -0.344, "standard_error": 0.061, "cells": 128, "mean_from_the_stack_with_no_layer": -0.079}, "r2SCAN": {"vacuum_step_hafnia_less_silica_eV": -2.451, "slab_gap_eV": 3.74, "highest_filled_state_shares": {"Si": 0.03, "O": 0.95, "Hf": 0.0, "Sc": 0.02, "La": 0.0}, "lowest_empty_state_shares": {"Si": 0.0, "O": 0.39, "Hf": 0.61, "Sc": 0.0, "La": 0.0}, "threshold_shift_V": 0.369, "largest_force_left_eV_per_angstrom": 0.081, "dopants": {"La": {"effective_coordination_number": 4.43, "oxygen_bond_angstrom": 2.387, "share_of_its_oxygens_on_Si": 0.5, "share_of_its_oxygens_on_Hf": 0.5}, "Sc": {"effective_coordination_number": 4.34, "oxygen_bond_angstrom": 2.032, "share_of_its_oxygens_on_Si": 0.48, "share_of_its_oxygens_on_Hf": 0.43}}, "Si_O_Si_bridges": 42, "oxygens_on_one_Si": 12, "O_O_bonds": 0}, "structure_from_the_learned_potentials": {"cell_angstrom": [10.5, 10.5, 29.0], "elements": "Si Si Si O O Si O Si O O O O O Si O Si O Si O O O Si O O Si O O O O O Si Si Si O Si Si O Si O O O O Si O Si O O O O O Si Si O O O Si Si O O O Si O O Si O O O O O O O O Hf O O O Hf O O O O O O O O O O O Hf Hf O O O O Hf O Hf Hf Hf Hf Hf O O O O Hf O Hf O Hf Hf O O O O Hf O O Hf O Hf Hf Hf O O Hf Hf O Hf Hf O O O O Hf O O O O O O O O O O Sc O O O La Sc Sc O Sc O Sc O O O La O O O Sc", "tags": "10000010011110101010001000001111110011000001101000111111111011110110100012221221221222211111122111212121121212221121112221122111221221211122122111111111111111111111", "positions_angstrom": [[4.743, 7.647, 11.351], [4.351, 6.326, 8.833], [2.448, 8.462, 7.984], [2.838, 4.144, 6.144], [7.627, 9.33, 5.287], [5.653, 1.527, 7.734], [5.187, 0.722, 9.043], [7.677, 0.293, 5.981], [6.146, 0.677, 6.414], [1.783, 4.289, 13.113], [7.566, 4.973, 19.309], [4.007, 6.485, 10.427], [4.245, 8.391, 15.917], [7.079, 5.138, 6.087], [8.806, 4.251, 13.705], [1.261, 4.443, 6.394], [1.649, 3.79, 10.475], [0.442, 7.311, 6.335], [5.086, 8.888, 10.331], [1.574, 8.473, 6.601], [0.241, 3.421, 5.593], [9.214, 2.897, 5.909], [7.135, 4.584, 11.581], [8.537, 1.519, 5.25], [8.112, 7.9, 5.917], [5.745, 7.101, 8.675], [7.882, 7.853, 7.538], [10.353, 6.924, 7.786], [9.617, 3.788, 10.141], [0.202, 10.324, 11.138], [0.11, 7.479, 9.287], [9.271, 10.0, 10.453], [7.44, 6.154, 11.478], [0.352, 6.092, 10.08], [7.291, 6.694, 8.527], [4.309, 4.074, 6.823], [7.312, 9.915, 14.192], [8.114, 0.175, 13.051], [3.362, 9.729, 8.332], [4.557, 2.524, 7.135], [8.149, 4.062, 5.525], [8.451, 0.153, 7.399], [8.473, 1.536, 8.267], [9.484, 8.593, 9.708], [4.257, 10.076, 9.643], [7.405, 5.312, 7.678], [1.468, 8.358, 9.271], [3.285, 7.091, 7.899], [7.002, 2.208, 8.337], [9.685, 7.836, 5.482], [4.118, 1.659, 14.748], [8.81, 5.87, 13.959], [7.933, 6.544, 9.972], [3.928, 8.172, 12.617], [0.399, 2.17, 12.33], [0.442, 0.544, 12.535], [3.223, 0.668, 12.345], [8.932, 0.911, 9.695], [1.879, 10.476, 13.042], [4.376, 4.826, 8.257], [1.701, 3.202, 11.973], [6.147, 7.044, 11.899], [2.996, 2.233, 12.083], [0.453, 4.505, 9.601], [0.984, 4.418, 8.014], [4.276, 0.461, 13.575], [3.362, 0.093, 10.872], [9.368, 2.627, 7.507], [9.787, 0.055, 13.61], [7.318, 6.586, 5.352], [1.026, 5.926, 5.756], [5.529, 4.662, 5.897], [1.614, 9.994, 19.621], [3.871, 6.43, 21.927], [6.358, 1.184, 23.686], [3.871, 9.93, 21.929], [6.434, 3.144, 19.579], [6.4, 6.43, 21.73], [1.153, 6.426, 21.751], [10.223, 6.424, 18.066], [6.357, 4.681, 23.684], [3.558, 1.176, 23.747], [8.78, 8.709, 16.49], [8.798, 8.178, 23.75], [1.112, 4.677, 23.707], [6.358, 8.187, 23.68], [9.127, 2.923, 21.935], [8.168, 9.85, 11.64], [6.505, 9.737, 19.595], [3.829, 8.239, 17.914], [2.505, 8.156, 19.641], [8.526, 4.156, 16.601], [4.822, 1.176, 16.123], [6.4, 9.937, 21.726], [2.41, 6.427, 23.33], [8.225, 2.549, 18.87], [1.309, 6.434, 19.529], [9.239, 4.498, 18.323], [10.245, 1.175, 22.23], [9.596, 1.184, 18.288], [7.651, 9.928, 23.314], [4.981, 6.462, 18.064], [1.154, 9.928, 21.749], [10.211, 1.204, 16.334], [2.538, 4.748, 19.414], [2.409, 2.926, 23.33], [2.015, 4.555, 16.096], [10.242, 4.675, 22.232], [5.166, 8.21, 20.103], [7.65, 6.428, 23.317], [2.409, 9.927, 23.331], [9.127, 9.926, 21.933], [10.475, 8.139, 20.106], [2.75, 2.671, 17.731], [6.402, 2.926, 21.727], [1.611, 2.963, 19.658], [2.896, 10.094, 17.96], [7.542, 7.856, 19.184], [7.65, 2.924, 23.316], [3.558, 8.177, 23.746], [4.989, 4.68, 22.211], [3.671, 4.76, 17.503], [6.168, 6.405, 19.646], [1.155, 2.921, 21.748], [3.873, 2.928, 21.931], [9.313, 8.339, 18.403], [4.209, 1.182, 18.061], [5.221, 3.179, 18.021], [4.988, 8.181, 22.208], [4.99, 1.18, 22.21], [5.445, 9.726, 17.952], [1.114, 8.179, 23.707], [8.796, 4.674, 23.748], [2.433, 6.642, 17.622], [10.243, 8.178, 22.232], [5.192, 4.676, 20.18], [0.147, 1.177, 20.027], [2.524, 1.862, 15.023], [1.114, 1.179, 23.707], [8.8, 1.174, 23.749], [8.286, 10.251, 18.873], [9.128, 6.427, 21.938], [3.557, 4.679, 23.745], [2.606, 6.594, 14.484], [0.239, 3.022, 18.122], [2.997, 8.501, 14.329], [7.857, 1.731, 12.815], [8.653, 6.586, 12.488], [0.048, 4.684, 20.108], [6.564, 8.261, 15.448], [1.162, 6.59, 15.834], [3.225, 4.691, 14.384], [0.227, 9.834, 18.096], [1.275, 2.652, 16.253], [5.57, 1.17, 19.814], [10.216, 9.802, 15.623], [10.043, 6.41, 14.798], [7.374, 6.178, 14.753], [4.703, 4.996, 15.855], [6.781, 3.873, 15.14], [2.745, 1.248, 19.846], [4.713, 3.045, 14.174], [1.264, 8.663, 15.48], [8.639, 3.349, 11.855]]}, "structure_after_r2SCAN": {"cell_angstrom": [10.5, 10.5, 29.0], "elements": "Si Si Si O O Si O Si O O O O O Si O Si O Si O O O Si O O Si O O O O O Si Si Si O Si Si O Si O O O O Si O Si O O O O O Si Si O O O Si Si O O O Si O O Si O O O O O O O O Hf O O O Hf O O O O O O O O O O O Hf Hf O O O O Hf O Hf Hf Hf Hf Hf O O O O Hf O Hf O Hf Hf O O O O Hf O O Hf O Hf Hf Hf O O Hf Hf O Hf Hf O O O O Hf O O O O O O O O O O Sc O O O La Sc Sc O Sc O Sc O O O La O O O Sc", "tags": "10000010011110101010001000001111110011000001101000111111111011110110100012221221221222211111122111212121121212221121112221122111221221211122122111111111111111111111", "positions_angstrom": [[4.84, 7.727, 11.288], [4.351, 6.326, 8.833], [2.448, 8.462, 7.984], [2.838, 4.144, 6.144], [7.627, 9.33, 5.287], [5.653, 1.527, 7.734], [5.172, 0.77, 9.05], [7.677, 0.293, 5.981], [6.146, 0.677, 6.414], [2.015, 4.396, 13.121], [7.945, 5.288, 19.207], [4.052, 6.541, 10.434], [4.613, 8.629, 15.831], [7.079, 5.138, 6.087], [9.175, 4.436, 13.635], [1.261, 4.443, 6.394], [1.728, 3.936, 10.474], [0.442, 7.311, 6.335], [5.176, 8.939, 10.244], [1.574, 8.473, 6.601], [0.241, 3.421, 5.593], [9.214, 2.897, 5.909], [7.271, 4.698, 11.769], [8.537, 1.519, 5.25], [8.112, 7.9, 5.917], [5.745, 7.101, 8.675], [7.882, 7.853, 7.538], [10.353, 6.924, 7.786], [9.679, 3.812, 10.126], [0.294, 10.43, 11.145], [0.099, 7.511, 9.286], [9.349, 10.076, 10.49], [7.554, 6.256, 11.499], [0.352, 6.134, 10.085], [7.291, 6.694, 8.527], [4.309, 4.074, 6.823], [7.473, 10.074, 14.263], [8.278, 0.332, 13.129], [3.362, 9.729, 8.332], [4.557, 2.524, 7.135], [8.149, 4.062, 5.525], [8.451, 0.153, 7.399], [8.473, 1.536, 8.267], [9.509, 8.646, 9.766], [4.271, 10.099, 9.619], [7.405, 5.312, 7.678], [1.466, 8.376, 9.263], [3.285, 7.091, 7.899], [7.002, 2.208, 8.337], [9.685, 7.836, 5.482], [4.38, 1.888, 14.629], [9.118, 6.054, 13.864], [7.976, 6.53, 9.951], [4.043, 8.345, 12.515], [0.554, 2.312, 12.311], [0.58, 0.688, 12.513], [3.36, 0.798, 12.296], [8.974, 0.945, 9.691], [2.018, 10.662, 13.053], [4.376, 4.826, 8.257], [1.864, 3.34, 11.956], [6.238, 7.133, 11.862], [3.147, 2.349, 11.972], [0.495, 4.562, 9.59], [0.984, 4.418, 8.014], [4.453, 0.638, 13.501], [3.404, 0.11, 10.869], [9.368, 2.627, 7.507], [9.957, 0.23, 13.632], [7.318, 6.586, 5.352], [1.026, 5.926, 5.756], [5.529, 4.662, 5.897], [2.011, 10.3, 19.508], [4.335, 6.751, 21.834], [6.822, 1.505, 23.593], [4.335, 10.251, 21.836], [6.82, 3.459, 19.482], [6.864, 6.752, 21.636], [1.617, 6.747, 21.657], [10.615, 6.719, 17.964], [6.821, 5.003, 23.59], [4.023, 1.498, 23.654], [9.215, 8.939, 16.406], [9.262, 8.499, 23.656], [1.577, 4.998, 23.613], [6.822, 8.508, 23.586], [9.591, 3.244, 21.842], [8.288, 10.004, 11.723], [6.884, 10.047, 19.485], [4.175, 8.532, 17.793], [2.9, 8.461, 19.541], [8.848, 4.442, 16.53], [5.13, 1.498, 16.01], [6.864, 10.258, 21.632], [2.874, 6.748, 23.237], [8.612, 2.864, 18.802], [1.714, 6.728, 19.421], [9.608, 4.802, 18.212], [10.709, 1.496, 22.137], [9.966, 1.5, 18.221], [8.115, 10.25, 23.221], [5.371, 6.772, 17.94], [1.618, 10.25, 21.656], [10.523, 1.519, 16.266], [2.949, 5.048, 19.334], [2.873, 3.247, 23.236], [2.343, 4.832, 16.028], [10.706, 4.996, 22.139], [5.586, 8.517, 20.031], [8.115, 6.749, 23.224], [2.874, 10.249, 23.237], [9.591, 10.247, 21.84], [10.887, 8.456, 20.011], [3.105, 2.97, 17.636], [6.866, 3.248, 21.634], [2.014, 3.269, 19.546], [3.257, 10.395, 17.848], [7.892, 8.157, 18.983], [8.114, 3.246, 23.223], [4.022, 8.498, 23.653], [5.453, 5.001, 22.117], [4.022, 5.038, 17.388], [6.547, 6.716, 19.538], [1.619, 3.243, 21.654], [4.337, 3.25, 21.838], [9.706, 8.641, 18.324], [4.585, 1.484, 17.968], [5.588, 3.46, 17.944], [5.452, 8.502, 22.115], [5.454, 1.501, 22.117], [5.794, 10.042, 17.869], [1.578, 8.5, 23.614], [9.261, 4.996, 23.654], [2.802, 6.918, 17.534], [10.707, 8.499, 22.139], [5.593, 4.994, 20.091], [0.564, 1.489, 19.937], [2.8, 2.095, 14.952], [1.578, 1.5, 23.614], [9.264, 1.495, 23.655], [8.685, 10.545, 18.804], [9.592, 6.748, 21.844], [4.021, 5.0, 23.652], [2.929, 6.806, 14.44], [0.613, 3.332, 18.035], [3.309, 8.716, 14.283], [8.013, 1.899, 12.944], [8.817, 6.763, 12.409], [0.465, 5.004, 20.017], [6.956, 8.351, 15.529], [1.45, 6.82, 15.753], [3.53, 4.92, 14.272], [0.609, 10.149, 17.981], [1.58, 2.96, 16.155], [5.979, 1.478, 19.735], [10.637, 10.08, 15.618], [10.356, 6.659, 14.651], [7.693, 6.308, 14.696], [5.034, 5.179, 15.74], [7.097, 3.998, 14.991], [3.158, 1.552, 19.744], [4.976, 3.25, 14.004], [1.634, 8.877, 15.475], [8.8, 3.453, 11.87]]}, "run_times": ["melt and quench of 2 cells with the learned potential PET-MAD, 64 runs (164 atoms): 1,986 to 5,424 s each on 4 vCPUs (AMD EPYC, Intel Xeon).", "r²SCAN relaxation, 128 runs (164 atoms): 110 to 802 s each on 16 vCPUs (AMD EPYC, Intel Xeon).", "HSE06 single point, 4 runs (164 atoms): 373 to 626 s each on 16 vCPUs (AMD EPYC, Intel Xeon)."]}